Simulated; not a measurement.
{"step": "H in the N vacancy → the vacancy + H on a nearby anion, in a cell of charge +2", "site": "a vacancy of N", "place": "1.6 Å into the GaN from interface 1, the Ga face, (0001), of GaN under Al₀.₅Ga₀.₅N", "stack": "Al₀.₅Ga₀.₅N on GaN(0001)", "model": "The clean cell has 320 atoms and is 12.7 × 11.0 Å in the plane. It repeats 13 Å of GaN and 13 Å of Al₀.₅Ga₀.₅N, with no vacuum. The cell is a coherent (0001) superlattice of 13 Å of GaN and 13 Å of Al₀.₅Ga₀.₅N, with GaN's r²SCAN lattice constant in the plane (a = 3.184 Å). The Al₀.₅Ga₀.₅N is stretched by 1.3%. An alloy is ordered, so that each site's four neighbours have their sublattice's mean composition, and its band edges differ somewhat from a random one's. The stack has no carriers to screen its interfaces' polarisation charges, so each layer has a field, and there is no electron gas. It was built from the ideal lattices, and r²SCAN relaxed its atoms and its period.", "method": "Plane-wave PAW DFT in our DFT code, with waves that fade out about a cutoff of 510 eV and end at 561, the one k-point (¼, ¼, ¼) and 0.01 eV of Gaussian smearing. A model of springs sketched routes for this step, with its possible partners and the sides from which they meet. A learned potential followed those, and proposed 4 routes. The meta-GGA r²SCAN took a single point at each one's top, and relaxed the ends of each, with all atoms free in a fixed lattice. It ran a climbing-image nudged elastic band of five inner images on 3 of them, and the one with about the lowest top is given, with a preference for the named bonds and for low ends. The screened hybrid HSE06 then relaxed that route's ends and band again. The values in the double range-separated hybrid HISS are single points on HSE06's structures. A charge's periodic images are removed by this study's own solution of Komsa and Pasquarello's model for layered dielectrics. A band edge is the bulk's in the same functional, lined up by the potential in its layer. Every functional's start, top and end were solved with a search for lower electronic states. This is one step at one site of one model, and another mechanism can be lower. The energies have no vibrations, tunnelling or temperature.", "known_errors": "Against 10 measured activation energies of H₂'s reaction with dangling bonds and of the H's loss, with zero-point terms, HSE06 was 0.35 eV off on average (16% of their size). That missed our marks, but beat predicting no change between like cases. The others' mean misses were: HISS 0.36 eV (17%), r²SCAN 0.39 eV (18%). At the Si and Ge of a channel, its barriers counted from H₂ in the gas were on average 0.33 eV too low (21%), and its energies to free an H atom 0.48 eV too high (18%). Some of the measured barriers count from H₂ dissolved in the oxide, which could move that first error by 0.1 eV (6%) either way. Those are all in Si, SiGe, SiC or SiO₂, and no other material's, passivant's or step's energy was checked. In 162 cases drawn at random, a wider search from another seed found a top over 0.1 eV lower in r²SCAN for 11, by up to 1.05 eV (65% of its barrier). In 124 cases, VASP's r²SCAN barrier on the same structures differed by 0.01 eV on average (0.9%).", "conventions": "The reaction energy is the end's less the start's. Each is this route's own local minimum, with the reactants or the products side by side, and their lowest form can lie well under it. Atoms keep their numbers in the clean stack, but for added ones and the site's own H, which follow those, and z runs across the layers. Each near atom is given in one periodic image, so a bond may cross the cell's edge. An IAO charge is an atom's charge in our DFT code's intrinsic atomic orbitals. This thin cell's gap is wider than the bulk's, so it can hold a carrier on atoms that it would leave in a thick layer.", "bonds_in_HSE06": {"formed": ["N132–H321"]}, "barrier_eV": {"HSE06": 2.34, "HISS": 2.61, "r²SCAN": 2.28}, "reverse_barrier_eV": {"HSE06": 1.01, "HISS": 1.09, "r²SCAN": 0.9}, "reaction_energy_eV": {"HSE06": 1.33, "HISS": 1.52, "r²SCAN": 1.38}, "agreement_of_the_functionals": {"spread_of_the_barrier": "0.33 eV, or 14% of HSE06's barrier", "all_give_the_reaction_energy_one_sign": true}, "paths": {"HSE06": {"distance_along_it_angstrom": [0.0, 0.49, 1.2, 1.37, 1.86, 2.32, 2.83], "uncorrected_energy_eV": [0.0, 0.09, 0.93, 1.33, 2.33, 1.47, 1.33], "lengths_angstrom": {"N132–H321": [3.17, 2.83, 2.22, 2.05, 1.49, 1.05, 1.03], "Ga160–H321": [2.07, 1.88, 1.74, 1.71, 1.7, 1.9, 2.18]}}, "r²SCAN": {"distance_along_it_angstrom": [0.0, 0.49, 0.88, 1.36, 1.86, 2.37, 2.82], "uncorrected_energy_eV": [0.0, 0.08, 0.38, 1.28, 2.27, 1.46, 1.37], "lengths_angstrom": {"N132–H321": [3.16, 2.83, 2.53, 2.06, 1.49, 1.04, 1.03], "Ga160–H321": [2.05, 1.87, 1.79, 1.69, 1.69, 1.92, 2.17]}}}, "hydrogen's_vibrations_in_r²SCAN": {"moving_atoms_with_all_others_held": ["H321"], "harmonic_modes_per_cm": {"start": [673, 682, 756], "top": ["1377i", 765, 1524], "end": [765, 930, 3126]}, "zero_point_energy_to_add_eV": {"barrier": {"H": 0.011, "D": 0.008}, "reverse_barrier": {"H": -0.157, "D": -0.111}, "reaction_energy": {"H": 0.168, "D": 0.119}}}, "rates": {"about": "Estimates as (kT/h) exp(−barrier/kT), with any zero-point term above, and with no entropy or tunnelling. They are for atoms that already lie as at that end, so the supply of a reactant isn't in them. A barrier under 0.15 eV has none, nor has a path with no top between its ends, or an end that is held or that lies over a dip. The isotope ratio is from the harmonic partition functions of the modes above. An error of 0.1 eV is a factor of 18 at 125 °C, and of 6 at 400 °C.", "forward at 125 °C": {"log10_per_second": {"HSE06": -16.8, "HISS": -20.3, "r²SCAN": -16.1}, "spread_in_decades": 4.2, "rate_over_that_with_D_for_every_moving_H": 1.1}, "forward at 400 °C": {"log10_per_second": {"HSE06": -4.5, "HISS": -6.5, "r²SCAN": -4.0}, "spread_in_decades": 2.5, "rate_over_that_with_D_for_every_moving_H": 1.3}, "reverse at 125 °C": {"log10_per_second": {"HSE06": 2.1, "HISS": 1.1, "r²SCAN": 3.5}, "spread_in_decades": 2.4, "rate_over_that_with_D_for_every_moving_H": 4.0}, "reverse at 400 °C": {"log10_per_second": {"HSE06": 6.8, "HISS": 6.2, "r²SCAN": 7.6}, "spread_in_decades": 1.4, "rate_over_that_with_D_for_every_moving_H": 2.4}}, "electrons_in_HSE06": {"gap of GaN, eV": 3.21, "start": {"iao_charges": {"H321": -0.17, "Ga151": 0.82, "Ga147": 0.82, "Ga160": 0.82, "Ga123": 0.88, "N132": -0.85}, "localised orbitals over the valence edge of GaN": [{"eV": 3.27, "spin": "both", "filling": 0.0, "largest_shares": {"H321": 0.14, "Ga160": 0.12, "Ga147": 0.08, "N133": 0.04}}]}, "top": {"iao_charges": {"H321": 0.17, "Ga151": 0.8, "Ga147": 0.7, "Ga160": 0.67, "Ga123": 0.79, "N132": -0.82}, "localised orbitals over the valence edge of GaN": [{"eV": -0.51, "spin": "both", "filling": 1.0, "largest_shares": {"N132": 0.09, "H321": 0.09, "Ga147": 0.05, "Ga160": 0.05}}, {"eV": 2.44, "spin": "both", "filling": 0.0, "largest_shares": {"Ga151": 0.23, "H321": 0.16, "N132": 0.11, "N131": 0.05}}]}, "end": {"iao_charges": {"H321": 0.3, "Ga151": 0.68, "Ga147": 0.7, "Ga160": 0.63, "Ga123": 0.78, "N132": -0.83}, "localised orbitals over the valence edge of GaN": [{"eV": -0.54, "spin": "both", "filling": 1.0, "largest_shares": {"Ga160": 0.07, "Ga151": 0.06, "Ga147": 0.05, "Ga123": 0.03}}, {"eV": 3.17, "spin": "both", "filling": 0.0, "largest_shares": {"Ga160": 0.13, "Ga147": 0.12, "Ga151": 0.09, "Ga123": 0.08}}]}}, "ends_in_HSE06": {"start": [{"atom": "H321", "bonds_angstrom": {}}, {"atom": "Ga151", "bonds_angstrom": {"N131": 1.892, "N142": 1.892, "N167": 1.895}, "bond_angles_degrees": [113.3, 114.6, 115.0]}, {"atom": "Ga147", "bonds_angstrom": {"N143": 1.892, "N135": 1.893, "N163": 1.896}, "bond_angles_degrees": [113.2, 114.6, 114.8]}, {"atom": "Ga160", "bonds_angstrom": {"N132": 1.893, "N133": 1.894, "N176": 1.906}, "bond_angles_degrees": [114.1, 114.2, 114.5]}, {"atom": "Ga123", "bonds_angstrom": {"N103": 1.871, "N112": 1.871, "N99": 1.872}, "bond_angles_degrees": [118.5, 118.5, 118.6]}, {"atom": "N132", "bonds_angstrom": {"Ga160": 1.893, "Ga156": 1.953, "Ga116": 1.967, "Ga152": 1.983}, "bond_angles_degrees": [103.9, 108.3, 108.5, 109.9, 112.7, 113.2]}], "end": [{"atom": "H321", "bonds_angstrom": {"N132": 1.03}}, {"atom": "Ga151", "bonds_angstrom": {"N142": 1.929, "N167": 1.931, "N131": 1.932}, "bond_angles_degrees": [108.8, 110.5, 111.0]}, {"atom": "Ga147", "bonds_angstrom": {"N135": 1.919, "N163": 1.92, "N143": 1.937}, "bond_angles_degrees": [110.1, 111.3, 111.3]}, {"atom": "Ga160", "bonds_angstrom": {"N133": 1.918, "N176": 1.927, "N132": 2.012}, "bond_angles_degrees": [107.5, 107.6, 112.4]}, {"atom": "Ga123", "bonds_angstrom": {"N103": 1.891, "N99": 1.897, "N112": 1.903}, "bond_angles_degrees": [114.4, 114.5, 115.0]}, {"atom": "N132", "bonds_angstrom": {"H321": 1.03, "Ga160": 2.012, "Ga156": 2.063, "Ga152": 2.222}, "bond_angles_degrees": [73.1, 84.9, 101.8, 106.6, 115.1, 168.5]}]}, "near_atoms_in_HSE06_angstrom": {"start": {"H321": [1.6, -0.38, 0.37], "N132": [-1.56, -0.37, 0.15], "Ga160": [-0.14, -1.39, 0.88], "Ga147": [1.61, 1.63, 0.86], "Ga156": [-1.59, 1.46, 0.82], "N143": [0.01, 2.36, 0.16], "Ga116": [-1.59, -0.37, -1.81], "Ga123": [1.61, -0.38, -2.2], "N112": [0.0, -1.31, -2.43], "Ga127": [0.0, 2.38, -1.81], "N176": [-0.01, -1.32, 2.78], "N133": [0.03, -3.13, 0.16], "N99": [1.61, 1.48, -2.43], "N108": [-1.58, 1.46, -2.43], "N163": [1.64, 1.47, 2.75], "Ga152": [-3.19, -1.3, 0.8], "Al180": [-1.59, -0.37, 3.38], "Ga151": [3.35, -1.39, 0.86], "Ga187": [1.61, -0.38, 3.39], "N135": [3.2, 2.36, 0.15], "N168": [-3.13, -1.28, 2.75], "Ga145": [-1.59, -4.07, 0.8], "N167": [3.23, -1.28, 2.75], "Ga153": [1.6, -4.07, 0.82], "N142": [3.18, -3.13, 0.16], "Al181": [0.01, -3.16, 3.38], "N131": [4.78, -0.37, 0.15]}, "top, those over 0.1 Å from the start": {"H321": [0.0, 0.0, 0.0], "N132": [-1.45, -0.32, 0.13], "Ga160": [0.03, -1.43, 0.92], "Ga147": [1.56, 1.53, 0.82], "Ga123": [1.58, -0.37, -2.03]}, "end, those over 0.1 Å from the start": {"H321": [-0.67, 0.29, -0.3], "N132": [-1.39, -0.31, 0.12], "Ga160": [0.16, -1.35, 0.86], "Ga147": [1.61, 1.49, 0.84], "Ga156": [-1.63, 1.58, 0.91], "Ga116": [-1.63, -0.41, -1.97], "Ga123": [1.6, -0.39, -1.98], "Ga151": [3.21, -1.31, 0.82]}}, "other_routes_in_r²SCAN": ["Its top lies 0.01 eV over the given one's.", "Its top lies 0.02 eV over the given one's."], "run_times": ["r²SCAN relaxation in our DFT code (320 atoms): 85 s on 16 vCPUs (AMD EPYC).", "r²SCAN single point with a search for lower states in our DFT code, 4 runs (320 atoms): 108 to 789 s each on 32 vCPUs (AMD EPYC, Intel Xeon).", "sketches of the reaction's routes from a model of springs: 7 s on 2 vCPUs (AMD EPYC).", "searches for saddles and their ends with a learned potential, and not DFT (320 atoms): 75 s on one shared H100.", "r²SCAN single point in our DFT code, 4 runs (320 atoms): 94 to 166 s each on 16 vCPUs (AMD EPYC, Intel Xeon).", "r²SCAN relaxation of a reaction's end in our DFT code, 8 runs (320 atoms): 97 to 254 s each on 16 vCPUs (AMD EPYC, Intel Xeon).", "r²SCAN elastic band in our DFT code, 3 runs (320 atoms): 438 to 839 s each on 32 vCPUs (AMD EPYC, Intel Xeon).", "HSE06 relaxation in our DFT code (320 atoms): 271 s on 32 vCPUs (AMD EPYC).", "HSE06 single point with a search for lower states in our DFT code (320 atoms): 49 s on one H200.", "HSE06 relaxation of a reaction's end in our DFT code, 2 runs (320 atoms): 357 to 510 s each on 32 vCPUs (Intel Xeon).", "HSE06 elastic band in our DFT code (320 atoms): 106 s on one H100.", "HSE06 single point with a search for lower states in our DFT code, 3 runs (320 atoms): 49 to 54 s each on one H100.", "HISS single point with a search for lower states in our DFT code, 3 runs (320 atoms): 63 to 72 s each on one H100.", "HISS single point with a search for lower states in our DFT code (320 atoms): 75 s on one H200.", "r²SCAN displacements of hydrogen in our DFT code, 3 runs (320 atoms): 329 to 583 s each on 16 vCPUs (AMD EPYC, Intel Xeon)."]}